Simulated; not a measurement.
{"series": "The ions of RuI(CO)ₙ, in the gas", "what_changes": "the number of CO ligands, n", "about": "These values are gathered from the members' own records, and the series may have further members that aren't given here. A pair of members is compared in the methods that have both. The methods disagree on it if two put it in opposite orders, each by more than any stated margin, and it's otherwise too close to tell if one is within that margin. Signs are counted likewise. A percentage is null where the mean size is within the margin. Agreement between methods doesn't show that they're right.", "quantities": [{"quantity": "the vertical ionisation energy, in eV", "methods_and_checks": ["Single points in PySCF, in a triple-zeta basis with diffuse functions (quadruple zeta for CCSD(T)), on ωB97X-D3(BJ) structures, with a shared spin–orbit shift and, unless the value is vertical, zero-point energy. A member may never have been made. The check that follows covers only the members that are marked as within it. On 24 measured vertical ionisation energies of transition metals' compounds (d⁰ and d¹⁰ halides and oxides, metallocenes and two carbonyls), ωB97M-V is off by a mean of 0.22 eV (2.3%), which passes the limit of 5% that was set beforehand, as do its trends."], "members": [{"member": "RuI", "ωB97M-V": 8.0, "PBE0-D3(BJ)": 7.74, "r²SCAN-D4": 7.66, "B2GP-PLYP-D3(BJ)": 7.8, "CCSD(T)": 7.76}, {"member": "RuI(CO)", "note": "The methods disagree on the spin of RuI(CO): the doublet is lower in B2GP-PLYP-D3(BJ), by up to 0.02 eV. The relaxed RuI(CO) is taken as the quartet in every method.", "ωB97M-V": 8.48, "PBE0-D3(BJ)": 8.49, "r²SCAN-D4": 8.47, "B2GP-PLYP-D3(BJ)": 8.52, "CCSD(T)": 8.54}, {"member": "RuI(CO)2", "ωB97M-V": 8.76, "PBE0-D3(BJ)": 8.76, "r²SCAN-D4": 8.74, "B2GP-PLYP-D3(BJ)": 8.85, "CCSD(T)": 8.81}, {"member": "RuI(CO)3", "ωB97M-V": 8.46, "PBE0-D3(BJ)": 8.46, "r²SCAN-D4": 8.46, "B2GP-PLYP-D3(BJ)": 8.5, "CCSD(T)": 8.45}, {"member": "RuI(CO)4", "ωB97M-V": 7.69, "PBE0-D3(BJ)": 7.73, "r²SCAN-D4": 7.73, "B2GP-PLYP-D3(BJ)": 7.7}], "agreement": {"margin": 0.05, "all methods": {"on_each_member's_sign": {"agree": 5, "disagree": 0}, "on_each_pair's_order": {"agree": 8, "disagree": 1, "too_close_to_tell": 1}}, "PBE0-D3(BJ) against ωB97M-V": {"on_each_member's_sign": {"agree": 5, "disagree": 0}, "on_each_pair's_order": {"agree": 8, "disagree": 0, "too_close_to_tell": 2}, "mean_difference": -0.042, "mean_absolute_difference_as_percent_of_the_mean_size": 0.7, "mean_absolute_difference_in_changes_between_members_as_percent_of_their_mean_size": 23.3}, "r²SCAN-D4 against ωB97M-V": {"on_each_member's_sign": {"agree": 5, "disagree": 0}, "on_each_pair's_order": {"agree": 8, "disagree": 1, "too_close_to_tell": 1}, "mean_difference": -0.066, "mean_absolute_difference_as_percent_of_the_mean_size": 1.0, "mean_absolute_difference_in_changes_between_members_as_percent_of_their_mean_size": 29.8}, "B2GP-PLYP-D3(BJ) against ωB97M-V": {"on_each_member's_sign": {"agree": 5, "disagree": 0}, "on_each_pair's_order": {"agree": 9, "disagree": 0, "too_close_to_tell": 1}, "mean_difference": -0.004, "mean_absolute_difference_as_percent_of_the_mean_size": 0.9, "mean_absolute_difference_in_changes_between_members_as_percent_of_their_mean_size": 23.3}, "CCSD(T) against ωB97M-V": {"on_each_member's_sign": {"agree": 4, "disagree": 0}, "on_each_pair's_order": {"agree": 5, "disagree": 0, "too_close_to_tell": 1}, "mean_difference": -0.035, "mean_absolute_difference_as_percent_of_the_mean_size": 1.1, "mean_absolute_difference_in_changes_between_members_as_percent_of_their_mean_size": 41.7}}}, {"quantity": "the adiabatic ionisation energy, in eV", "methods_and_checks": ["Single points in PySCF, in a triple-zeta basis with diffuse functions (quadruple zeta for CCSD(T)), on ωB97X-D3(BJ) structures, with a shared spin–orbit shift and, unless the value is vertical, zero-point energy. A member may never have been made. Each ion has the lowest form that any start reached. Other isomers weren't searched for, and may lie lower. The check that follows covers only the members that are marked as within it. On 23 measured adiabatic ionisation energies of transition metals' compounds (small oxides, carbonyls, Cp compounds and three monofluorides), ωB97M-V is off by a mean of 0.22 eV (2.9%), which passes the limit of 5% that was set beforehand, as do its trends."], "members": [{"member": "RuI", "ωB97M-V": 7.99, "PBE0-D3(BJ)": 7.74, "r²SCAN-D4": 7.66, "B2GP-PLYP-D3(BJ)": 7.79, "CCSD(T)": 7.77}, {"member": "RuI(CO)", "note": "The methods disagree on the spin of RuI(CO): the doublet is lower in B2GP-PLYP-D3(BJ), by up to 0.02 eV. The relaxed RuI(CO) is taken as the quartet in every method.", "ωB97M-V": 8.1, "PBE0-D3(BJ)": 8.1, "r²SCAN-D4": 8.0, "B2GP-PLYP-D3(BJ)": 8.08, "CCSD(T)": 8.11}, {"member": "RuI(CO)2", "ωB97M-V": 8.34, "PBE0-D3(BJ)": 8.41, "r²SCAN-D4": 8.41, "B2GP-PLYP-D3(BJ)": 8.32, "CCSD(T)": 8.3}, {"member": "RuI(CO)3", "ωB97M-V": 7.96, "PBE0-D3(BJ)": 7.86, "r²SCAN-D4": 7.75, "B2GP-PLYP-D3(BJ)": 7.78, "CCSD(T)": 7.79}, {"member": "RuI(CO)4", "ωB97M-V": 7.45, "PBE0-D3(BJ)": 7.53, "r²SCAN-D4": 7.61, "B2GP-PLYP-D3(BJ)": 7.51}], "agreement": {"margin": 0.05, "all methods": {"on_each_member's_sign": {"agree": 5, "disagree": 0}, "on_each_pair's_order": {"agree": 8, "disagree": 0, "too_close_to_tell": 2}}, "PBE0-D3(BJ) against ωB97M-V": {"on_each_member's_sign": {"agree": 5, "disagree": 0}, "on_each_pair's_order": {"agree": 9, "disagree": 0, "too_close_to_tell": 1}, "mean_difference": -0.04, "mean_absolute_difference_as_percent_of_the_mean_size": 1.3, "mean_absolute_difference_in_changes_between_members_as_percent_of_their_mean_size": 43.2}, "r²SCAN-D4 against ωB97M-V": {"on_each_member's_sign": {"agree": 5, "disagree": 0}, "on_each_pair's_order": {"agree": 8, "disagree": 0, "too_close_to_tell": 2}, "mean_difference": -0.082, "mean_absolute_difference_as_percent_of_the_mean_size": 2.2, "mean_absolute_difference_in_changes_between_members_as_percent_of_their_mean_size": 65.6}, "B2GP-PLYP-D3(BJ) against ωB97M-V": {"on_each_member's_sign": {"agree": 5, "disagree": 0}, "on_each_pair's_order": {"agree": 9, "disagree": 0, "too_close_to_tell": 1}, "mean_difference": -0.072, "mean_absolute_difference_as_percent_of_the_mean_size": 1.2, "mean_absolute_difference_in_changes_between_members_as_percent_of_their_mean_size": 35.4}, "CCSD(T) against ωB97M-V": {"on_each_member's_sign": {"agree": 4, "disagree": 0}, "on_each_pair's_order": {"agree": 5, "disagree": 0, "too_close_to_tell": 1}, "mean_difference": -0.105, "mean_absolute_difference_as_percent_of_the_mean_size": 1.4, "mean_absolute_difference_in_changes_between_members_as_percent_of_their_mean_size": 65.6}}}, {"quantity": "the adiabatic electron affinity, in eV", "methods_and_checks": ["Single points in PySCF, in a triple-zeta basis with diffuse functions (quadruple zeta for CCSD(T)), on ωB97X-D3(BJ) structures, with a shared spin–orbit shift and, unless the value is vertical, zero-point energy. A member may never have been made. Each ion has the lowest form that any start reached. Other isomers weren't searched for, and may lie lower. The check that follows covers only the members that are marked as within it. On 36 measured adiabatic electron affinities of transition metals' compounds (mostly oxides and carbonyls, with only two halides), ωB97M-V is off by a mean of 0.20 eV (9.8%), which passes the limit of 12% that was set beforehand, as do its trends."], "members": [{"member": "RuI", "ωB97M-V": 1.45, "PBE0-D3(BJ)": 1.56, "r²SCAN-D4": 1.65, "B2GP-PLYP-D3(BJ)": 1.55, "CCSD(T)": 1.68}, {"member": "RuI(CO)", "note": "The methods disagree on the spin of RuI(CO): the doublet is lower in B2GP-PLYP-D3(BJ), by up to 0.02 eV. The relaxed RuI(CO) is taken as the quartet in every method.", "ωB97M-V": 2.58, "PBE0-D3(BJ)": 2.6, "r²SCAN-D4": 2.72, "B2GP-PLYP-D3(BJ)": 2.83, "CCSD(T)": 2.66}, {"member": "RuI(CO)2", "note": "ωB97M-V is 0.38 eV from CCSD(T) for this value, so the main value is unsure.", "ωB97M-V": 2.6, "PBE0-D3(BJ)": 2.67, "r²SCAN-D4": 2.76, "B2GP-PLYP-D3(BJ)": 3.17, "CCSD(T)": 2.98}, {"member": "RuI(CO)3", "note": "ωB97M-V is 0.37 eV from CCSD(T) for this value, so the main value is unsure.", "ωB97M-V": 2.64, "PBE0-D3(BJ)": 2.83, "r²SCAN-D4": 3.02, "B2GP-PLYP-D3(BJ)": 3.29, "CCSD(T)": 3.01}, {"member": "RuI(CO)4", "ωB97M-V": 2.68, "PBE0-D3(BJ)": 2.8, "r²SCAN-D4": 2.89, "B2GP-PLYP-D3(BJ)": 3.09}], "agreement": {"margin": 0.05, "all methods": {"on_each_member's_sign": {"agree": 5, "disagree": 0}, "on_each_pair's_order": {"agree": 6, "disagree": 1, "too_close_to_tell": 3}}, "PBE0-D3(BJ) against ωB97M-V": {"on_each_member's_sign": {"agree": 5, "disagree": 0}, "on_each_pair's_order": {"agree": 7, "disagree": 0, "too_close_to_tell": 3}, "mean_difference": 0.102, "mean_absolute_difference_as_percent_of_the_mean_size": 4.3, "mean_absolute_difference_in_changes_between_members_as_percent_of_their_mean_size": 15.5}, "r²SCAN-D4 against ωB97M-V": {"on_each_member's_sign": {"agree": 5, "disagree": 0}, "on_each_pair's_order": {"agree": 7, "disagree": 0, "too_close_to_tell": 3}, "mean_difference": 0.218, "mean_absolute_difference_as_percent_of_the_mean_size": 9.1, "mean_absolute_difference_in_changes_between_members_as_percent_of_their_mean_size": 21.0}, "B2GP-PLYP-D3(BJ) against ωB97M-V": {"on_each_member's_sign": {"agree": 5, "disagree": 0}, "on_each_pair's_order": {"agree": 6, "disagree": 1, "too_close_to_tell": 3}, "mean_difference": 0.396, "mean_absolute_difference_as_percent_of_the_mean_size": 16.6, "mean_absolute_difference_in_changes_between_members_as_percent_of_their_mean_size": 56.3}, "CCSD(T) against ωB97M-V": {"on_each_member's_sign": {"agree": 4, "disagree": 0}, "on_each_pair's_order": {"agree": 4, "disagree": 0, "too_close_to_tell": 2}, "mean_difference": 0.265, "mean_absolute_difference_as_percent_of_the_mean_size": 11.4, "mean_absolute_difference_in_changes_between_members_as_percent_of_their_mean_size": 29.0}}}, {"quantity": "the peak of the total cross section for ionisation by electrons, in Å²", "methods_and_checks": ["The binary-encounter-Bethe (BEB) model, on PySCF's Hartree–Fock orbitals with its threshold moved to DFT's ionisation energy, or on G₀W₀'s levels from ωB97X-D3(BJ). Both have core potentials beyond Ne. On 1 measured peak cross section of a transition metal's compound, BEB on Hartree–Fock's levels is off by 0.30 Å² (2.0%), but that is too few to judge."], "members": [{"member": "RuI", "note": "Hartree–Fock settled in another electronic state than DFT's, so the sum on its levels is rougher than usual.", "BEB on Hartree–Fock's levels": 11.9}, {"member": "RuI(CO)", "note": "The methods disagree on the spin of RuI(CO): the doublet is lower in B2GP-PLYP-D3(BJ), by up to 0.02 eV. The relaxed RuI(CO) is taken as the quartet in every method.", "BEB on Hartree–Fock's levels": 13.0, "BEB on G₀W₀'s levels": 14.5}, {"member": "RuI(CO)2", "BEB on Hartree–Fock's levels": 14.7, "BEB on G₀W₀'s levels": 17.0}, {"member": "RuI(CO)3", "BEB on Hartree–Fock's levels": 17.4, "BEB on G₀W₀'s levels": 20.1}, {"member": "RuI(CO)4", "BEB on Hartree–Fock's levels": 19.2, "BEB on G₀W₀'s levels": 22.7}], "agreement": {"BEB on G₀W₀'s levels against BEB on Hartree–Fock's levels": {"on_each_member's_sign": {"agree": 4, "disagree": 0}, "on_each_pair's_order": {"agree": 6, "disagree": 0}, "mean_difference": 2.5, "mean_absolute_difference_as_percent_of_the_mean_size": 15.6, "mean_absolute_difference_in_changes_between_members_as_percent_of_their_mean_size": 30.0}}}, {"quantity": "the mean static electronic polarisability, in Å³", "methods_and_checks": ["ωB97M-V without its VV10 term, in PySCF, with all electrons in x2c-TZVPPall and diffuse functions. The polarisability is the electronic part alone, from the dipole in small static fields. The check that follows covers only the members that are marked as within it. On 16 measured polarisabilities (of hydrides, halides, three metallocenes and OsO4), ωB97M-V is off by a mean of 0.31 Å³ (3.6%), which passes the limit of 6% that was set beforehand, as do its trends."], "members": [{"member": "RuI", "ωB97M-V": 15.7}, {"member": "RuI(CO)", "note": "The methods disagree on the spin of RuI(CO): the doublet is lower in B2GP-PLYP-D3(BJ), by up to 0.02 eV. The relaxed RuI(CO) is taken as the quartet in every method.", "ωB97M-V": 14.1}, {"member": "RuI(CO)2", "ωB97M-V": 15.8}, {"member": "RuI(CO)3", "ωB97M-V": 17.9}, {"member": "RuI(CO)4", "ωB97M-V": 20.0}]}]}